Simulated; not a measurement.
{"material": "amorphous SiO₂/largely crystalline HfO₂ with an oxide layer of 50% Cs and 50% Tl", "family": "dipole layers between amorphous silica and largely crystalline hafnia", "design": {"dopant": "Tl", "codopant": "Cs", "share": 50}, "added_cations_1e14_per_cm2": {"Cs": 3.63, "Tl": 3.63}, "method": "Learned potentials made this structure. NEP89 quenched the two films, and PET-MAD relaxed them, and then, with every mass set to 25 u, melted the middle of the stack at 5000 K, held it at 3200 K for 4.5 ps, cooled it to 1400 K in 9 ps and then to 100 K, and relaxed it. r²SCAN at 500 eV (PAW, Γ point, dipole correction) then relaxed it for up to 12 steps, towards 0.12 eV/Å. Atoms tagged 0 stayed where the potentials put them, and those tagged 2 moved as one body. The undoped stacks' and crystalline oxides' values were calculated beforehand in the DFT code, with the same PAW files. A threshold shift is the vacuum step of a blank, which is the same stack with a layer of HfO₂, less this stack's.", "check_against_measurements": "This method missed its check: for six elements, differences between mean shifts were 0.32 V off, where 0.25 was allowed and predicting no change gives 0.44. That supports a large change's direction, and not its size. The other quantities are unchecked. No measured shift was compared for Cs. No measured shift was compared for Tl.", "limits": "There is no silicon channel, gate metal or fixed charge, and the layer was put at the interface by hand. The potentials have no explicit long-range electrostatics. PET-MAD's energies favour large dipoles more than r²SCAN's do, so it probably exaggerates differences between layers. The slab's free faces can set its gap. The melt's height is fixed by an assumed volume for each oxide, which the added thickness mostly repeats.", "note": "This is one small glass. Its step scatters from glass to glass by 0.6 to 1.2 V, depending on the layer, so only the mean of many is a prediction. A state's shares are as the DFT code divides it among the atoms, and another division would give other shares.", "zero_of_the_shifts": "The blank only adds HfO₂ to HfO₂, which should shift nothing, yet its vacuum step lies 0.26 ± 0.05 V from that of the stack with no layer, for an unknown cause. So the zero of these shifts is unsure by about that much, and those from the blank were mostly more negative than the measured ones.", "threshold_shift_of_all_cells_V": {"mean": -1.722, "standard_error": 0.103, "cells": 122, "mean_from_the_stack_with_no_layer": -1.457}, "r2SCAN": {"vacuum_step_hafnia_less_silica_eV": -0.206, "slab_gap_eV": 3.332, "highest_filled_state_shares": {"O": 0.63, "Si": 0.0, "Hf": 0.04, "Cs": 0.01, "Tl": 0.32}, "lowest_empty_state_shares": {"O": 0.44, "Si": 0.0, "Hf": 0.55, "Cs": 0.0, "Tl": 0.0}, "threshold_shift_V": -1.469, "largest_force_left_eV_per_angstrom": 0.089, "dopants": {"Cs": {"effective_coordination_number": 4.66, "oxygen_bond_angstrom": 3.047, "share_of_its_oxygens_on_Si": 0.72, "share_of_its_oxygens_on_Hf": 0.33}, "Tl": {"effective_coordination_number": 3.27, "oxygen_bond_angstrom": 2.554, "share_of_its_oxygens_on_Si": 0.23, "share_of_its_oxygens_on_Hf": 0.77}}, "Si_O_Si_bridges": 47, "oxygens_on_one_Si": 3, "O_O_bonds": 0}, "structure_from_the_learned_potentials": {"cell_angstrom": [10.5, 10.5, 30.0], "elements": "O O O Si O O O Si Si Si O O O O Si O O O O O O O O O O Si Si O O O Si Si O Si O O Si O O O Si Si Si O Si O O Si O O O O O O O O Si O Si O O Si Si O Si O Si Si O Si O O O Hf O O Hf O O Hf O O O Hf O O Hf Hf Hf O O Hf Hf O O O Hf Hf O O O O O O O Hf O Hf Hf Hf O O O O O O O Hf O O Hf O O Hf O Hf O O O Hf Hf O Hf O O O O O O O O Hf Hf O Cs O O Tl O Cs Tl Cs Cs O Tl Tl", "tags": "100111011010110110000010100110101110001000001010011100100010110000110111221221111112122221112211212222122111121212221111221121111111212112222121111111111111", "positions_angstrom": [[8.488, 10.028, 12.196], [8.244, 7.063, 5.2], [1.873, 1.411, 7.019], [1.563, 4.567, 14.013], [1.926, 5.808, 12.928], [2.333, 6.324, 10.261], [1.326, 9.439, 7.288], [6.67, 6.6, 10.482], [9.931, 2.63, 9.667], [7.905, 9.722, 8.495], [5.727, 3.19, 12.751], [9.821, 8.393, 6.478], [7.84, 7.513, 11.222], [1.816, 3.204, 13.081], [4.308, 3.884, 6.408], [2.252, 0.884, 11.94], [6.013, 3.159, 9.957], [9.495, 9.501, 8.825], [7.973, 9.884, 5.285], [5.726, 4.216, 5.685], [7.394, 2.097, 5.552], [3.8, 10.243, 7.513], [10.271, 1.532, 12.717], [7.485, 3.846, 7.602], [7.334, 5.96, 9.188], [7.238, 3.66, 5.989], [0.405, 1.994, 6.769], [0.757, 2.772, 10.628], [6.184, 5.402, 11.462], [1.698, 5.361, 7.755], [4.761, 8.4, 11.537], [2.68, 9.256, 8.136], [3.941, 3.96, 10.719], [2.045, 9.822, 11.21], [9.012, 1.529, 10.462], [7.784, 0.582, 7.615], [1.443, 4.853, 6.225], [3.001, 4.612, 5.714], [2.634, 4.462, 15.238], [8.394, 4.509, 5.21], [8.338, 4.94, 8.46], [3.43, 1.327, 7.409], [1.965, 6.646, 8.694], [0.536, 7.417, 8.751], [7.433, 9.097, 11.397], [4.382, 4.26, 8.012], [9.236, 4.12, 9.56], [0.031, 8.687, 7.881], [7.431, 8.528, 7.457], [2.264, 9.722, 9.601], [3.779, 9.636, 11.454], [6.08, 9.027, 12.308], [0.649, 3.451, 6.132], [0.347, 5.81, 5.421], [7.161, 9.75, 9.927], [4.195, 2.248, 6.321], [9.213, 5.822, 5.736], [9.158, 5.789, 7.363], [5.489, 3.892, 11.366], [9.852, 1.128, 5.888], [4.001, 7.156, 12.267], [1.209, 2.123, 12.085], [8.248, 0.815, 6.061], [3.086, 7.684, 8.076], [8.273, 8.459, 6.042], [10.147, 2.132, 8.164], [2.436, 6.849, 11.815], [4.491, 3.291, 9.306], [3.798, 1.894, 8.881], [9.648, 0.5, 11.581], [1.709, 8.307, 11.944], [5.436, 7.635, 10.228], [9.194, 1.063, 22.524], [5.271, 9.9, 23.225], [1.367, 4.45, 19.311], [3.997, 2.757, 24.422], [5.47, 6.221, 22.912], [1.519, 8.109, 19.129], [9.562, 7.859, 22.061], [3.082, 4.705, 20.458], [1.674, 1.137, 18.891], [1.956, 6.399, 21.296], [9.552, 0.95, 18.752], [2.89, 7.783, 24.169], [9.272, 8.448, 18.633], [1.102, 4.433, 22.729], [5.364, 2.687, 22.882], [7.824, 1.021, 24.06], [0.433, 6.43, 22.712], [6.57, 2.675, 20.684], [8.821, 6.087, 20.009], [8.006, 1.198, 20.224], [2.65, 4.436, 24.032], [3.451, 9.738, 24.617], [8.947, 3.939, 22.219], [7.238, 6.79, 21.884], [0.032, 2.632, 22.989], [2.45, 1.145, 20.736], [6.07, 8.169, 23.714], [6.919, 6.008, 24.41], [3.856, 4.34, 22.387], [6.385, 4.406, 22.505], [8.837, 3.14, 19.645], [8.784, 9.542, 24.023], [1.196, 8.378, 23.259], [7.607, 4.517, 20.553], [6.713, 4.866, 18.71], [2.572, 8.29, 20.801], [5.265, 6.24, 18.666], [8.045, 7.642, 23.584], [6.133, 9.241, 21.234], [9.193, 2.69, 24.542], [4.118, 9.742, 17.671], [1.519, 2.766, 24.594], [1.621, 6.192, 24.473], [1.174, 0.774, 23.054], [3.664, 10.037, 20.451], [8.124, 7.999, 20.304], [4.41, 6.939, 16.967], [4.908, 5.732, 20.653], [10.282, 9.871, 22.461], [3.924, 7.81, 22.511], [8.885, 9.884, 20.824], [5.352, 9.484, 19.372], [6.208, 0.078, 24.8], [2.022, 4.749, 17.217], [6.559, 7.839, 18.958], [6.715, 0.42, 18.987], [0.074, 4.768, 14.48], [2.851, 8.134, 17.572], [0.25, 2.722, 19.068], [1.097, 9.829, 20.853], [7.956, 4.334, 23.907], [1.267, 9.517, 17.003], [6.487, 0.959, 22.496], [0.759, 2.298, 21.057], [0.599, 3.3, 17.172], [6.718, 2.773, 24.39], [9.349, 6.066, 23.92], [3.874, 0.961, 22.546], [4.075, 6.049, 24.431], [0.253, 9.732, 18.744], [2.75, 1.157, 24.193], [3.553, 2.73, 20.374], [5.195, 5.674, 14.573], [3.923, 7.74, 19.391], [0.357, 10.116, 11.09], [4.513, 1.145, 13.405], [3.702, 4.808, 18.438], [0.024, 7.876, 14.671], [2.767, 0.995, 16.632], [8.843, 2.203, 15.928], [8.75, 4.345, 12.532], [1.572, 6.584, 16.902], [5.368, 2.619, 18.401], [9.202, 6.124, 17.662]]}, "structure_after_r2SCAN": {"cell_angstrom": [10.5, 10.5, 30.0], "elements": "O O O Si O O O Si Si Si O O O O Si O O O O O O O O O O Si Si O O O Si Si O Si O O Si O O O Si Si Si O Si O O Si O O O O O O O O Si O Si O O Si Si O Si O Si Si O Si O O O Hf O O Hf O O Hf O O O Hf O O Hf Hf Hf O O Hf Hf O O O Hf Hf O O O O O O O Hf O Hf Hf Hf O O O O O O O Hf O O Hf O O Hf O Hf O O O Hf Hf O Hf O O O O O O O O Hf Hf O Cs O O Tl O Cs Tl Cs Cs O Tl Tl", "tags": "100111011010110110000010100110101110001000001010011100100010110000110111221221111112122221112211212222122111121212221111221121111111212112222121111111111111", "positions_angstrom": [[8.49, 10.045, 12.175], [8.244, 7.063, 5.2], [1.873, 1.411, 7.019], [1.505, 4.641, 13.952], [1.877, 5.837, 12.844], [2.353, 6.337, 10.243], [1.326, 9.439, 7.288], [6.654, 6.609, 10.477], [9.936, 2.638, 9.668], [7.905, 9.722, 8.495], [5.657, 3.219, 12.765], [9.821, 8.393, 6.478], [7.826, 7.52, 11.225], [1.805, 3.24, 13.08], [4.308, 3.884, 6.408], [2.251, 0.904, 11.939], [5.995, 3.166, 9.978], [9.495, 9.501, 8.825], [7.973, 9.884, 5.285], [5.726, 4.216, 5.685], [7.394, 2.097, 5.552], [3.8, 10.243, 7.513], [10.279, 1.539, 12.71], [7.485, 3.846, 7.602], [7.338, 5.962, 9.191], [7.238, 3.66, 5.989], [0.405, 1.994, 6.769], [0.761, 2.779, 10.619], [6.141, 5.418, 11.447], [1.698, 5.361, 7.755], [4.761, 8.422, 11.532], [2.68, 9.256, 8.136], [3.908, 3.97, 10.706], [2.054, 9.855, 11.198], [9.006, 1.544, 10.455], [7.784, 0.582, 7.615], [1.443, 4.853, 6.225], [3.001, 4.612, 5.714], [2.547, 4.649, 15.193], [8.394, 4.509, 5.21], [8.338, 4.94, 8.46], [3.43, 1.327, 7.409], [1.965, 6.646, 8.694], [0.536, 7.417, 8.751], [7.427, 9.108, 11.394], [4.382, 4.26, 8.012], [9.245, 4.127, 9.548], [0.031, 8.687, 7.881], [7.431, 8.528, 7.457], [2.257, 9.756, 9.583], [3.786, 9.658, 11.421], [6.077, 9.044, 12.303], [0.649, 3.451, 6.132], [0.347, 5.81, 5.421], [7.156, 9.755, 9.919], [4.195, 2.248, 6.321], [9.213, 5.822, 5.736], [9.158, 5.789, 7.363], [5.443, 3.911, 11.375], [9.852, 1.128, 5.888], [3.995, 7.186, 12.264], [1.214, 2.149, 12.088], [8.248, 0.815, 6.061], [3.086, 7.684, 8.076], [8.273, 8.459, 6.042], [10.147, 2.132, 8.164], [2.439, 6.884, 11.788], [4.484, 3.292, 9.314], [3.798, 1.894, 8.881], [9.654, 0.519, 11.57], [1.717, 8.34, 11.907], [5.431, 7.653, 10.22], [8.988, 1.458, 22.336], [5.064, 10.295, 23.036], [1.156, 4.815, 19.144], [3.79, 3.152, 24.234], [5.263, 6.616, 22.724], [1.321, 8.502, 18.935], [9.358, 8.257, 21.864], [2.874, 5.096, 20.29], [1.464, 1.513, 18.701], [1.755, 6.793, 21.112], [9.339, 1.324, 18.58], [2.684, 8.178, 23.98], [9.057, 8.836, 18.448], [0.896, 4.828, 22.541], [5.157, 3.082, 22.694], [7.618, 1.416, 23.872], [0.226, 6.824, 22.524], [6.324, 3.067, 20.494], [8.577, 6.477, 19.796], [7.77, 1.578, 20.042], [2.444, 4.831, 23.843], [3.244, 10.133, 24.429], [8.736, 4.337, 22.034], [7.036, 7.183, 21.698], [-0.175, 3.026, 22.8], [2.25, 1.529, 20.548], [5.863, 8.564, 23.525], [6.712, 6.403, 24.221], [3.65, 4.735, 22.198], [6.178, 4.801, 22.317], [8.608, 3.512, 19.494], [8.578, 9.936, 23.834], [0.989, 8.773, 23.071], [7.376, 4.899, 20.375], [6.494, 5.244, 18.506], [2.372, 8.68, 20.613], [5.059, 6.631, 18.488], [7.839, 8.037, 23.395], [5.973, 9.627, 21.006], [8.986, 3.085, 24.353], [3.894, 10.121, 17.468], [1.313, 3.161, 24.406], [1.414, 6.587, 24.285], [0.968, 1.169, 22.865], [3.469, 10.424, 20.267], [7.889, 8.41, 20.128], [4.212, 7.325, 16.765], [4.713, 6.126, 20.472], [10.075, 10.266, 22.272], [3.717, 8.205, 22.322], [8.682, 10.28, 20.634], [5.142, 9.869, 19.17], [6.001, 0.472, 24.611], [1.792, 5.094, 17.093], [6.351, 8.231, 18.745], [6.493, 0.814, 18.784], [-0.004, 4.835, 14.347], [2.642, 8.499, 17.372], [0.012, 3.093, 18.907], [0.893, 10.213, 20.667], [7.75, 4.729, 23.719], [1.031, 9.878, 16.795], [6.281, 1.354, 22.307], [0.562, 2.68, 20.877], [0.36, 3.656, 17.017], [6.511, 3.168, 24.202], [9.142, 6.461, 23.731], [3.667, 1.356, 22.358], [3.869, 6.444, 24.243], [0.044, 10.099, 18.569], [2.543, 1.552, 24.004], [3.339, 3.117, 20.184], [5.222, 5.707, 14.683], [3.718, 8.129, 19.191], [0.36, 10.14, 11.07], [4.504, 1.163, 13.471], [3.487, 5.215, 18.279], [-0.081, 8.054, 14.489], [2.535, 1.355, 16.458], [8.956, 2.108, 15.644], [8.675, 4.332, 12.52], [1.376, 6.924, 16.695], [5.134, 3.026, 18.216], [8.885, 6.534, 17.484]]}, "run_times": ["melt and quench of 2 cells with the learned potential PET-MAD, 64 runs (156 atoms): 1,880 to 4,487 s each on 4 vCPUs (AMD EPYC, Intel Xeon).", "r²SCAN relaxation, 124 runs (156 atoms): 123 to 1,184 s each on 16 vCPUs (AMD EPYC, Intel Xeon).", "HSE06 single point, 4 runs (156 atoms): 455 to 1,571 s each on 16 vCPUs (AMD EPYC, Intel Xeon)."]}